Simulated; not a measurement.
{"formula": "NdRuAsO", "space_group": "P4/nmm", "property": "surface energy and work function", "of": {"face": "(1 0 1)", "termination": "As, with RuO at 0.57 Å beneath it as cut"}, "method": {"name": "r²SCAN on a slab", "program": "our DFT code", "known_error": "In our r²SCAN tests, work functions were 0.2 eV too low on average and up to 0.7 (37 faces of 16 crystals), and five elements' mean surface energies within 21% of measurement; compounds' are untested."}, "notes": ["The surface stress is rough: in our test on one face of a metal, it went from 0.8 to 1.9 N/m with the mesh and the thickness.", "The cut breaks 10.5 Nd–As (3.38 Å), 5.2 Nd–O (2.35 Å), 5.2 Ru–As (2.42 Å) and 5.2 Ru–Ru (2.89 Å) bonds per nm², for the two new faces together.", "The slab is bare and stoichiometric. A learned potential (PET-OMat) chose its cut and starting positions, from which r²SCAN relaxed it. A reconstruction may have been missed, and no other thickness was tried.", "The remaining notes are on the crystal's structure and ground state.", "Nd is calculated as trivalent, with its 4f electrons held in the core, so their moment and levels are left out. Its PAW file is pslibrary's, regenerated with an added f projector that was set by agreement with VASP."], "values": {"surface_energy_J_per_m2": 1.4, "work_function_eV": 4.22, "tensile_surface_stress_averaged_over_directions_N_per_m": 1.3, "outer_atoms_move_out_from_slab_middle_A": {"As": -0.03}}, "structure": {"origin_choice": 2, "cell": {"a": 4.089, "c": 8.388}, "sites": [["Nd", "2c", 0.25, 0.25, 0.3624], ["Ru", "2a", 0.75, 0.25, 0], ["As", "2c", 0.25, 0.25, 0.8455], ["O", "2b", 0.75, 0.25, 0.5]], "relaxed_in": "r²SCAN", "starting_structure": "a calculated one from the Materials Project", "slab": {"atoms": 24, "thickness_A": 11.0, "surface_cell": {"a": 4.09, "b": 9.33, "gamma": 90.0}}}, "ground_state": {"method": "r²SCAN", "program": "our DFT code", "energy_above_hull_meV_per_atom": 0, "magnetic_order_without_4f_moments": "none"}, "run_times": {"this_property": ["The learned potential PET-OMat, first guess at the structure, which DFT may not use (8 atoms): 11 s on 4 vCPUs (AMD EPYC).", "The learned potential PET-OMat, screening and relaxations of candidate slabs, 3 runs (at most 112 atoms): from 28 s (1 face) to 5.2 min (13 faces) on 16 vCPUs (AMD EPYC), summing to 6.3 min.", "Our DFT code, r²SCAN relaxation in a fixed cell, 3 runs (cell with vacuum): from 18 s (16 atoms, 81 k-points, 5 steps) to 63 s (24 atoms, 36 k-points, 7 steps) on 16 vCPUs (Intel Xeon), summing to 2.0 min.", "Our DFT code, r²SCAN single point, 3 runs (cell with vacuum): from 15 s (16 atoms, 196 k-points) to 76 s (24 atoms, 84 k-points) on 16 vCPUs, summing to 1.9 min.", "Our DFT code, r²SCAN single point, 3 runs (8 atoms): from 17 s to 1.8 min (both of those: 1,568 k-points) on 4 vCPUs (Intel Xeon), summing to 3.4 min.", "Together these used 3.0 vCPU-hours.", "These runs were for 3 cuts of its faces together."]}}